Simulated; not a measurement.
{"formula": "BaZnO2", "space_group": "Pnma", "property": "infrared spectrum", "method": {"name": "r²SCAN, from the harmonic vibrations at Γ and the Born charges", "program": "dft", "known_error": "In our tests of r²SCAN on 200 measured infrared and Raman lines of 41 crystals, half of the frequencies were within 1.6% and nine in ten within 7%, soft ones worst, but no intensity was compared with a measurement."}, "notes": ["By symmetry, the optical modes are 8Ag + 4B1g + 8B2g + 4B3g, seen in Raman spectra alone; 7B1u + 3B2u + 7B3u, seen in infrared spectra alone; and 4Au, seen in neither.", "Only a few kinds of bond are examined in naming a mode's motion, so it may also stretch others.", "The lines are at their harmonic, transverse frequencies. Stability away from Γ wasn't calculated. Intensities are areas, averaged over directions and for a mole of the formula as it's written. A relative one has the largest as 100, and is null where symmetry forbids the line. Brackets give the direction of the field that is absorbed. Only the main shares of the kinetic energy are given.", "The remaining notes are on the crystal's structure and ground state.", "The gap in r²SCAN is typically 20 to 30% too narrow, by our tests."], "caution": "The crystal's structure or ground state is in some doubt; see the notes after the results.", "structure": {"cell": {"a": 6.021, "b": 3.486, "c": 12.434}, "sites": [["Ba", "4c", 0.0722, 0.25, 0.1576], ["Zn", "4c", 0.3946, 0.25, 0.9286], ["O", "4c", 0.2012, 0.25, 0.5129], ["O", "4c", 0.2497, 0.25, 0.7954]], "relaxed_in": "r²SCAN", "starting_structure": "a calculated one from the Alexandria database"}, "values": {"infrared_active_lines": 17, "strongest_line_cm-1": 220, "its_intensity_km_per_mol": 822, "total_intensity_km_per_mol": 2224, "highest_polar_longitudinal_frequency_cm-1": 602, "lines": [{"frequency_cm-1": 50, "symmetry": "Ag", "relative_intensity": null, "raman_active": true, "kinetic_energy": "Ba 78%"}, {"frequency_cm-1": 54, "symmetry": "B1g", "relative_intensity": null, "raman_active": true, "kinetic_energy": "Ba 92%"}, {"frequency_cm-1": 58, "symmetry": "Au", "relative_intensity": null, "raman_active": false, "kinetic_energy": "Ba 54%, Zn 38%"}, {"frequency_cm-1": 70, "symmetry": "B3g", "relative_intensity": null, "raman_active": true, "kinetic_energy": "Ba 100%"}, {"frequency_cm-1": 73, "symmetry": "B1u (∥ c)", "relative_intensity": 0, "raman_active": false, "kinetic_energy": "Zn 54%, Ba 28%, O 18%"}, {"frequency_cm-1": 78, "symmetry": "Au", "relative_intensity": null, "raman_active": false, "kinetic_energy": "Zn 48%, Ba 46%"}, {"frequency_cm-1": 86, "symmetry": "Ag", "relative_intensity": null, "raman_active": true, "kinetic_energy": "Ba 52%, Zn 44%"}, {"frequency_cm-1": 87, "symmetry": "B2u (∥ b)", "relative_intensity": 0, "raman_active": false, "kinetic_energy": "Zn 60%, Ba 35%"}, {"frequency_cm-1": 98, "symmetry": "B3u (∥ a)", "relative_intensity": 2, "raman_active": false, "kinetic_energy": "Ba 50%, Zn 36%"}, {"frequency_cm-1": 98, "symmetry": "B2g", "relative_intensity": null, "raman_active": true, "kinetic_energy": "Ba 62%, Zn 36%"}, {"frequency_cm-1": 114, "symmetry": "B3u (∥ a)", "relative_intensity": 0, "raman_active": false, "kinetic_energy": "Zn 48%, Ba 37%"}, {"frequency_cm-1": 117, "symmetry": "B2g", "relative_intensity": null, "raman_active": true, "kinetic_energy": "Ba 72%, Zn 25%"}, {"frequency_cm-1": 130, "symmetry": "B2g", "relative_intensity": null, "raman_active": true, "kinetic_energy": "Ba 54%, Zn 44%"}, {"frequency_cm-1": 136, "symmetry": "B1u (∥ c)", "relative_intensity": 9, "raman_active": false, "kinetic_energy": "Ba 42%, Zn 41%, O 17%"}, {"frequency_cm-1": 138, "symmetry": "B3u (∥ a)", "relative_intensity": 5, "raman_active": false, "kinetic_energy": "Ba 48%, Zn 40%"}, {"frequency_cm-1": 141, "symmetry": "B3g", "relative_intensity": null, "raman_active": true, "kinetic_energy": "Zn 96%"}, {"frequency_cm-1": 142, "symmetry": "B1g", "relative_intensity": null, "raman_active": true, "kinetic_energy": "Zn 95%"}, {"frequency_cm-1": 149, "symmetry": "Ag", "relative_intensity": null, "raman_active": true, "kinetic_energy": "Ba 54%, Zn 45%"}, {"frequency_cm-1": 154, "symmetry": "B1u (∥ c)", "relative_intensity": 0, "raman_active": false, "kinetic_energy": "Ba 69%, Zn 20%"}, {"frequency_cm-1": 204, "symmetry": "Ag", "relative_intensity": null, "raman_active": true, "kinetic_energy": "Zn 63%, O 28%"}, {"frequency_cm-1": 213, "symmetry": "Au", "relative_intensity": null, "raman_active": false, "kinetic_energy": "O 91%"}, {"frequency_cm-1": 220, "symmetry": "B2u (∥ b)", "relative_intensity": 100, "raman_active": false, "kinetic_energy": "O 86%"}, {"frequency_cm-1": 220, "symmetry": "B2g", "relative_intensity": null, "raman_active": true, "kinetic_energy": "Zn 69%, O 23%"}, {"frequency_cm-1": 224, "symmetry": "B3g", "relative_intensity": null, "raman_active": true, "kinetic_energy": "O 98%"}, {"frequency_cm-1": 233, "symmetry": "B1g", "relative_intensity": null, "raman_active": true, "kinetic_energy": "O 93%"}, {"frequency_cm-1": 238, "symmetry": "Ag", "relative_intensity": null, "raman_active": true, "kinetic_energy": "O 91%"}, {"frequency_cm-1": 249, "symmetry": "B3u (∥ a)", "relative_intensity": 34, "raman_active": false, "kinetic_energy": "O 95%"}, {"frequency_cm-1": 269, "symmetry": "Au", "relative_intensity": null, "raman_active": false, "kinetic_energy": "O 95%", "motion": "stretches Zn–O"}, {"frequency_cm-1": 270, "symmetry": "B2u (∥ b)", "relative_intensity": 4, "raman_active": false, "kinetic_energy": "O 95%", "motion": "stretches Zn–O"}, {"frequency_cm-1": 289, "symmetry": "B1u (∥ c)", "relative_intensity": 37, "raman_active": false, "kinetic_energy": "O 78%, Zn 22%", "motion": "stretches Zn–O"}, {"frequency_cm-1": 298, "symmetry": "Ag", "relative_intensity": null, "raman_active": true, "kinetic_energy": "O 89%"}, {"frequency_cm-1": 302, "symmetry": "B2g", "relative_intensity": null, "raman_active": true, "kinetic_energy": "O 93%", "motion": "stretches Zn–O"}, {"frequency_cm-1": 321, "symmetry": "B1g", "relative_intensity": null, "raman_active": true, "kinetic_energy": "O 98%", "motion": "stretches Zn–O"}, {"frequency_cm-1": 322, "symmetry": "B3g", "relative_intensity": null, "raman_active": true, "kinetic_energy": "O 98%", "motion": "stretches Zn–O"}, {"frequency_cm-1": 349, "symmetry": "B3u (∥ a)", "relative_intensity": 32, "raman_active": false, "kinetic_energy": "O 78%, Zn 21%", "motion": "stretches Zn–O"}, {"frequency_cm-1": 381, "symmetry": "B2g", "relative_intensity": null, "raman_active": true, "kinetic_energy": "O 93%"}, {"frequency_cm-1": 390, "symmetry": "B1u (∥ c)", "relative_intensity": 3, "raman_active": false, "kinetic_energy": "O 97%"}, {"frequency_cm-1": 420, "symmetry": "B1u (∥ c)", "relative_intensity": 14, "raman_active": false, "kinetic_energy": "O 74%, Zn 25%", "motion": "stretches Zn–O"}, {"frequency_cm-1": 457, "symmetry": "B3u (∥ a)", "relative_intensity": 4, "raman_active": false, "kinetic_energy": "O 90%", "motion": "stretches Zn–O"}, {"frequency_cm-1": 462, "symmetry": "Ag", "relative_intensity": null, "raman_active": true, "kinetic_energy": "O 95%", "motion": "stretches Zn–O"}, {"frequency_cm-1": 473, "symmetry": "B2g", "relative_intensity": null, "raman_active": true, "kinetic_energy": "O 97%", "motion": "stretches Zn–O"}, {"frequency_cm-1": 554, "symmetry": "B1u (∥ c)", "relative_intensity": 20, "raman_active": false, "kinetic_energy": "O 92%", "motion": "stretches Zn–O"}, {"frequency_cm-1": 555, "symmetry": "B3u (∥ a)", "relative_intensity": 5, "raman_active": false, "kinetic_energy": "O 83%, Zn 17%", "motion": "stretches Zn–O"}, {"frequency_cm-1": 557, "symmetry": "Ag", "relative_intensity": null, "raman_active": true, "kinetic_energy": "O 83%, Zn 17%", "motion": "stretches Zn–O"}, {"frequency_cm-1": 603, "symmetry": "B2g", "relative_intensity": null, "raman_active": true, "kinetic_energy": "O 86%", "motion": "stretches Zn–O"}]}, "ground_state": {"method": "r²SCAN", "program": "dft", "energy_above_hull_meV_per_atom": 42, "magnetic_order": "none"}, "notes_on_the_results": {"notes": ["The Born charges, as means over directions and each element's atoms, are 2.71 for Ba, 1.84 for Zn and −2.28 for O. A line's dipole needn't follow from the mean Born charges, since their principal values run from 1.34 to 2.17 for Zn.", "The remaining notes are on the crystal's structure and ground state.", "The crystal lies 42 meV per atom above another structure of this formula, a measured one (COD 1540010) in space group P3_121."]}, "run_times": {"this_property": ["r²SCAN DFPT Γ-point phonons, permittivity and Born charges with their ground state (16 atoms, 64 k-points, further k-points of its own for the field's response): 44 s on 16 vCPUs (AMD EPYC)."]}}